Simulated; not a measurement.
{"material": "amorphous Ti₀.₉Sn₀.₁O₂ on 3C-SiC", "family": "amorphous insulators on silicon, germanium and other cubic channels", "design": {"channel": "3C-SiC", "host": "Ti", "guest": "Sn", "share": 0.1, "nitrogen": 0}, "what": "one cell of amorphous Ti₀.₉Sn₀.₁O₂", "formula": "Sn4Ti31O70", "method": "Quenched from the melt with the learned potential PET-MAD, which also gave the vibrations, and relaxed with its cell in r²SCAN (our DFT code). The gap with vibrations is from one snapshot, so its difference from the gap at rest is noisy. A gap is at Γ. It passes over one filled level for every 20 anions, and up to as many empty ones that are spread over fewer than ten atoms. The number of empty levels that are passed over is 0 in r²SCAN, 0 in HSE06, and in dielectric-dependent PBE0 0 at rest and 1 in the snapshot. So those four gaps may not all end on the same level. With no empty level passed over in each, and the same filled ones, the gaps would be 3.47, 4.67, 5.29 and 4.79 eV. Our DFT code is version 0.2.0, and VASP is version 6.6.1, in our patched build r10. PET-MAD gives forces in two ways, as the gradient of its energy and by a quicker direct prediction, which needn't agree with it. This cell was quenched with the gradient, and the glasses in the method's own check against measurements with the direct forces. The optical permittivity is from r²SCAN in VASP.", "check_against_measurements": {"summary": "This method failed its check, against internal photoemission from one group on 12 channels and photoemission from seven groups on silicon. Between channels, a change in the insulator's conduction edge over the channel's valence edge was 0.68 eV off (root mean square), where 0.5 was allowed and predicting no change gives 0.70. A change of insulator was 0.69 eV off for electrons, against 0.64, and 0.87 for holes, against 0.92. Without silica, both were about twice as far off as predicting no change. Against internal photoemission, the conduction edges of insulators other than silica lay 0.5 eV too low on silicon, on average, and 0.5 eV too high on germanium. Barriers for holes were 0.7 eV too high on average, and Al₂O₃'s and HfO₂'s on silicon 0.9 to 2.3 eV too high. Nine of the alloy channels weren't compared, SiGe among them. The channel's gap, which the barrier for electrons subtracts, is unchecked, as are the density, the permittivity and the bonds.", "properties": {}}, "caveats": ["By our own rule, a cell is partly crystallised if its cations' strongest Bragg peak is over half a perfect crystal's. Glassy ones have 0.15 to 0.4 of it, and some lie between.", "The hybrid's gaps of these glasses can miss those of real films by about 2 eV either way. Silica's is 9.9 eV against a measured 8.9 (Afanas'ev and Stesmans, 2000)."], "quench_ps": 14.7, "partly_crystallised": false, "density_g_cm3": 3.423, "optical_permittivity_zz": 4.246, "gap_ev": {"r2scan": 3.469, "hse06": 4.671, "dielectric_dependent_pbe0": 5.295, "dielectric_dependent_pbe0_with_vibrations": 4.907}, "cations": {"Sn": {"anions_around": 5.25, "median_bond_angstrom": 2.023}, "Ti": {"anions_around": 5.065, "median_bond_angstrom": 1.895}}, "largest_force_left_ev_angstrom": 0.044, "structure_from_learned_potential": {"lattice_angstrom": [[11.476, 0.0, 0.0], [0.0, 11.476, 0.0], [0.0, 0.0, 11.476]], "sites_fractional": [["O", 0.6239, 0.6257, 0.1407], ["O", 0.4643, 0.0587, 0.5346], ["O", 0.709, 0.1465, 0.0568], ["O", 0.4161, 0.5698, 0.335], ["O", 0.9677, 0.8294, 0.3033], ["O", 0.825, 0.7112, 0.2087], ["Ti", 0.1583, 0.3998, 0.6627], ["Ti", 0.984, 0.6646, 0.2538], ["Ti", 0.2944, 0.6708, 0.2733], ["Ti", 0.4982, 0.7106, 0.4273], ["Ti", 0.8258, 0.65, 0.9085], ["Ti", 0.7386, 0.2982, 0.5703], ["Ti", 0.6608, 0.6046, 0.6596], ["O", 0.5028, 0.6422, 0.9627], ["O", 0.2721, 0.9072, 0.9397], ["O", 0.0761, 0.5116, 0.7421], ["Ti", 0.1184, 0.883, 0.3326], ["O", 0.3278, 0.6833, 0.7437], ["O", 0.7008, 0.4306, 0.6533], ["Ti", 0.8044, 0.8704, 0.2537], ["O", 0.8628, 0.342, 0.8706], ["O", 0.2461, 0.4965, 0.2125], ["Ti", 0.9627, 0.0305, 0.9371], ["Sn", 0.1936, 0.5474, 0.0459], ["O", 0.6155, 0.2445, 0.4785], ["O", 0.1915, 0.2744, 0.748], ["O", 0.7006, 0.9588, 0.6384], ["O", 0.6788, 0.4245, 0.2855], ["O", 0.9359, 0.8961, 0.5798], ["O", 0.825, 0.033, 0.8507], ["Ti", 0.8354, 0.162, 0.1445], ["Ti", 0.8892, 0.3546, 0.3174], ["O", 0.8087, 0.1711, 0.6357], ["Ti", 0.0809, 0.9638, 0.5611], ["O", 0.3974, 0.7811, 0.3184], ["O", 0.9365, 0.7122, 0.818], ["O", 0.192, 0.8653, 0.4819], ["O", 0.9066, 0.525, 0.2954], ["Ti", 0.1086, 0.2048, 0.4565], ["O", 0.0871, 0.3407, 0.5372], ["O", 0.0562, 0.6595, 0.1186], ["O", 0.779, 0.2188, 0.2958], ["O", 0.4557, 0.0564, 0.0136], ["Ti", 0.4022, 0.9724, 0.8912], ["O", 0.1821, 0.9064, 0.1955], ["O", 0.4618, 0.4216, 0.124], ["O", 0.7439, 0.5643, 0.8051], ["Sn", 0.4718, 0.4642, 0.9501], ["O", 0.7323, 0.7615, 0.9707], ["O", 0.5073, 0.8473, 0.9321], ["Sn", 0.5848, 0.0457, 0.1207], ["O", 0.2671, 0.1996, 0.4523], ["O", 0.8765, 0.3326, 0.146], ["Ti", 0.1867, 0.1157, 0.7433], ["O", 0.3546, 0.7029, 0.5321], ["O", 0.3429, 0.102, 0.7992], ["O", 0.4486, 0.3174, 0.3562], ["O", 0.6374, 0.8834, 0.1576], ["O", 0.557, 0.1444, 0.2556], ["O", 0.4956, 0.5446, 0.7658], ["Ti", 0.4248, 0.2099, 0.4889], ["O", 0.2816, 0.6991, 0.1135], ["O", 0.838, 0.3588, 0.4696], ["O", 0.0815, 0.076, 0.8471], ["O", 0.6485, 0.244, 0.7693], ["O", 0.6399, 0.4178, 0.949], ["Ti", 0.4765, 0.2077, 0.7718], ["Ti", 0.3907, 0.4339, 0.2563], ["Ti", 0.081, 0.6619, 0.7837], ["Ti", 0.7214, 0.3903, 0.8238], ["O", 0.3053, 0.4927, 0.9322], ["O", 0.0826, 0.1227, 0.6026], ["Ti", 0.9324, 0.3926, 0.0081], ["Ti", 0.6238, 0.2737, 0.3196], ["O", 0.5578, 0.0496, 0.77], ["Ti", 0.396, 0.5731, 0.6369], ["O", 0.0825, 0.4186, 0.0165], ["Ti", 0.5287, 0.9476, 0.6252], ["O", 0.7618, 0.8905, 0.4006], ["O", 0.0189, 0.269, 0.3336], ["O", 0.2906, 0.4657, 0.6047], ["Ti", 0.7259, 0.0903, 0.7457], ["O", 0.1539, 0.6832, 0.9242], ["O", 0.956, 0.1512, 0.0382], ["Ti", 0.5996, 0.7523, 0.0476], ["O", 0.6429, 0.6662, 0.364], ["O", 0.1283, 0.7521, 0.6647], ["O", 0.8443, 0.0064, 0.1923], ["O", 0.1424, 0.7019, 0.3263], ["O", 0.599, 0.7383, 0.7332], ["O", 0.432, 0.2718, 0.6303], ["Ti", 0.2723, 0.8083, 0.6297], ["O", 0.4114, 0.8777, 0.7202], ["O", 0.5377, 0.5845, 0.5492], ["O", 0.5503, 0.8347, 0.513], ["Ti", 0.717, 0.5828, 0.2587], ["Ti", 0.4719, 0.7229, 0.8213], ["Sn", 0.1614, 0.8196, 0.043], ["O", 0.0735, 0.0286, 0.4061], ["O", 0.767, 0.6956, 0.5849], ["O", 0.4458, 0.3039, 0.8803], ["O", 0.8751, 0.541, 0.0093], ["O", 0.2058, 0.9619, 0.6717], ["O", 0.0112, 0.8958, 0.0007], ["Ti", 0.788, 0.852, 0.5524]]}, "structure_after_r2scan": {"lattice_angstrom": [[11.318, 0.046, -0.251], [0.046, 11.133, 0.177], [-0.251, 0.177, 11.86]], "sites_fractional": [["O", 0.6166, 0.6216, 0.1439], ["O", 0.459, 0.0471, 0.5471], ["O", 0.6987, 0.1541, 0.0607], ["O", 0.4215, 0.5729, 0.3367], ["O", 0.9683, 0.8279, 0.3056], ["O", 0.8241, 0.7124, 0.205], ["Ti", 0.1541, 0.4097, 0.6505], ["Ti", 0.9871, 0.665, 0.2534], ["Ti", 0.2995, 0.6776, 0.2733], ["Ti", 0.5073, 0.7186, 0.4278], ["Ti", 0.8307, 0.6502, 0.9066], ["Ti", 0.7436, 0.3, 0.568], ["Ti", 0.6609, 0.6038, 0.6598], ["O", 0.5216, 0.6262, 0.9496], ["O", 0.2614, 0.9093, 0.9425], ["O", 0.073, 0.5079, 0.744], ["Ti", 0.119, 0.8859, 0.3338], ["O", 0.3257, 0.6705, 0.7378], ["O", 0.7074, 0.4297, 0.6538], ["Ti", 0.8005, 0.8729, 0.2496], ["O", 0.8677, 0.3392, 0.8688], ["O", 0.2499, 0.4907, 0.2142], ["Ti", 0.964, 0.0491, 0.9396], ["Sn", 0.1971, 0.5441, 0.0513], ["O", 0.6207, 0.232, 0.4785], ["O", 0.197, 0.2783, 0.7301], ["O", 0.7032, 0.9619, 0.6408], ["O", 0.6797, 0.4225, 0.2958], ["O", 0.9238, 0.899, 0.5664], ["O", 0.8219, 0.0329, 0.8616], ["Ti", 0.8311, 0.1678, 0.1445], ["Ti", 0.8837, 0.3547, 0.3161], ["O", 0.8105, 0.1767, 0.6492], ["Ti", 0.0687, 0.9648, 0.5531], ["O", 0.3977, 0.7933, 0.3235], ["O", 0.9377, 0.7174, 0.817], ["O", 0.183, 0.8616, 0.4865], ["O", 0.9051, 0.5266, 0.2998], ["Ti", 0.1064, 0.2117, 0.4561], ["O", 0.08, 0.3529, 0.528], ["O", 0.0576, 0.6644, 0.1219], ["O", 0.777, 0.2111, 0.2921], ["O", 0.4506, 0.0586, 0.0047], ["Ti", 0.3925, 0.9662, 0.8905], ["O", 0.1807, 0.9054, 0.1995], ["O", 0.4738, 0.4032, 0.1399], ["O", 0.7417, 0.5666, 0.8058], ["Sn", 0.4817, 0.4473, 0.9736], ["O", 0.7379, 0.7604, 0.9732], ["O", 0.4996, 0.8371, 0.9302], ["Sn", 0.5751, 0.049, 0.1196], ["O", 0.2666, 0.201, 0.4618], ["O", 0.8689, 0.3419, 0.1493], ["Ti", 0.1778, 0.1164, 0.7365], ["O", 0.3651, 0.7182, 0.5365], ["O", 0.3382, 0.0993, 0.7937], ["O", 0.4475, 0.3105, 0.3627], ["O", 0.6371, 0.8827, 0.1498], ["O", 0.5494, 0.138, 0.2544], ["O", 0.5097, 0.5491, 0.7477], ["Ti", 0.4277, 0.2039, 0.4978], ["O", 0.288, 0.701, 0.117], ["O", 0.8423, 0.3493, 0.4666], ["O", 0.0757, 0.0926, 0.8442], ["O", 0.6458, 0.2395, 0.7804], ["O", 0.6502, 0.4065, 0.9538], ["Ti", 0.4749, 0.2061, 0.7722], ["Ti", 0.3961, 0.4314, 0.2625], ["Ti", 0.0817, 0.6597, 0.7879], ["Ti", 0.7231, 0.3877, 0.8262], ["O", 0.3157, 0.4907, 0.9514], ["O", 0.0719, 0.1276, 0.5954], ["Ti", 0.9378, 0.3756, 0.0114], ["Ti", 0.6229, 0.2649, 0.3238], ["O", 0.5584, 0.0405, 0.7692], ["Ti", 0.4001, 0.5748, 0.6246], ["O", 0.089, 0.4077, 0.0263], ["Ti", 0.5322, 0.9316, 0.6395], ["O", 0.7587, 0.902, 0.3877], ["O", 0.02, 0.2727, 0.3278], ["O", 0.2862, 0.4724, 0.5896], ["Ti", 0.7243, 0.0881, 0.75], ["O", 0.1531, 0.6812, 0.9311], ["O", 0.9487, 0.1769, 0.034], ["Ti", 0.6025, 0.7472, 0.0398], ["O", 0.6477, 0.6752, 0.3596], ["O", 0.1226, 0.7435, 0.664], ["O", 0.8528, 0.0078, 0.1847], ["O", 0.1481, 0.6988, 0.3269], ["O", 0.5933, 0.7548, 0.7228], ["O", 0.4415, 0.2749, 0.6301], ["Ti", 0.2651, 0.8076, 0.6323], ["O", 0.4021, 0.8745, 0.7276], ["O", 0.543, 0.5845, 0.541], ["O", 0.5741, 0.8389, 0.511], ["Ti", 0.7166, 0.5848, 0.2611], ["Ti", 0.474, 0.7126, 0.8128], ["Sn", 0.1581, 0.8206, 0.0489], ["O", 0.0711, 0.0341, 0.4027], ["O", 0.7661, 0.6976, 0.5862], ["O", 0.4454, 0.306, 0.8752], ["O", 0.8864, 0.5354, 0.0017], ["O", 0.1914, 0.9591, 0.6727], ["O", 0.0106, 0.91, 0.0058], ["Ti", 0.7695, 0.8563, 0.5394]]}, "run_times": ["r²SCAN and HSE06 on the channel's crystal in our DFT code (8 atoms): 9 s on 16 vCPUs (AMD EPYC).", "melt and quench of the insulator on the channel with PET-MAD, 10 runs (234 atoms): 547 to 1,617 s each on 16 vCPUs (AMD EPYC, Intel Xeon).", "r²SCAN relaxation of the stack in our DFT code, 10 runs (234 atoms): 91 to 349 s each on 16 vCPUs (AMD EPYC, Intel Xeon).", "melt, quench and vibrations of the glass with PET-MAD, on its energy's gradient, 6 runs (105 atoms): 10,091 to 10,560 s each on 4 vCPUs (AMD EPYC).", "r²SCAN relaxation of the glass in our DFT code, 6 runs (105 atoms): 224 to 748 s each on 16 vCPUs (AMD EPYC, Intel Xeon).", "levels of the glass in our DFT code, once with HSE06 and twice with dielectric-dependent PBE0, 6 runs (105 atoms): 356 to 1,175 s each on 16 vCPUs (AMD EPYC, Intel Xeon)."]}